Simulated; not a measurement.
{"formula": "TiO2", "space_group": "Pbcn", "property": "Seebeck coefficient against doping and temperature", "of": {"carriers": "electrons"}, "method": {"name": "Boltzmann equation at a constant relaxation time, on r²SCAN's bands with spin–orbit coupling", "program": "The DFT code and BoltzTraP2 26.3.1"}, "notes": ["BoltzTraP2 interpolated the bands from 350 k-points that symmetry leaves distinct, and misses further points near the edges by about 2 meV.", "Each mass is that of one parabolic band with as many electrons and the same conductivity or Seebeck coefficient.", "The values without an axis are for grains of all orientations side by side.", "While one sign of carrier conducts, the coefficient depends on how the relaxation time changes with energy, and not on its length. The second set of values has scattering in proportion to the density of states, which in doped crystals missed measurements by more, nearly always falling short, and sometimes had the wrong sign.", "Doping only moves the Fermi level in the static crystal's bands, which is crude at 10²¹ per cm³. Phonon drag and polarons are left out, and whether the crystal can be so doped or so heated isn't calculated.", "The remaining notes are on the crystal's structure and ground state.", "A real form can lie above another if it is made at high pressure or temperature. DFT can also misrank two forms, as r²SCAN puts rutile above anatase, and hcp Co above bcc.", "In a wide-gap oxide of Ti, V, Nb, Ta, Mo or W, the gap in r²SCAN is typically 0 to 15% below the measured edge of absorption, by our tests."], "caution": "Some of these results are doubtful; see the notes after them.", "structure": {"cell": {"a": 4.545, "b": 5.513, "c": 4.894}, "sites": [["Ti", "4c", 0, 0.1757, 0.25], ["O", "8d", 0.2289, 0.1182, 0.5808]], "relaxed_in": "r²SCAN", "starting_structure": "a measured one from the Crystallography Open Database"}, "values": {"net_doping_per_cm3": [1e+18, 1e+19, 1e+20, 1e+21], "seebeck_coefficient_microvolt_per_K": {"300 K": [-786, -588, -391, -204], "600 K": [-873, -674, -476, -281], "900 K": [-915, -716, -518, -321]}, "seebeck_coefficient_with_scattering_by_density_of_states_microvolt_per_K": {"300 K": [-676, -478, -285, -128], "600 K": [-808, -610, -413, -224], "900 K": [-874, -676, -478, -284]}, "seebeck_coefficient_by_axis_microvolt_per_K": {"a": {"300 K": [-795, -597, -401, -215], "600 K": [-885, -687, -489, -293], "900 K": [-924, -726, -528, -330]}, "b": {"300 K": [-777, -579, -382, -193], "600 K": [-860, -662, -464, -268], "900 K": [-906, -707, -509, -312]}, "c": {"300 K": [-781, -583, -386, -197], "600 K": [-864, -666, -468, -272], "900 K": [-906, -708, -510, -312]}}, "conductivity_over_relaxation_time_1e18_per_ohm_m_s": {"300 K": [0.0086, 0.086, 0.85, 7.9], "600 K": [0.0061, 0.061, 0.61, 5.9], "900 K": [0.005, 0.05, 0.49, 4.8]}, "conductivity_over_relaxation_time_by_axis_1e18_per_ohm_m_s": {"a": {"300 K": [0.011, 0.1, 1.0, 9.9], "600 K": [0.0083, 0.083, 0.83, 8.1], "900 K": [0.0071, 0.071, 0.71, 6.9]}, "b": {"300 K": [0.0063, 0.062, 0.62, 5.6], "600 K": [0.0041, 0.041, 0.4, 3.9], "900 K": [0.0031, 0.031, 0.31, 3.0]}, "c": {"300 K": [0.0089, 0.089, 0.88, 8.1], "600 K": [0.006, 0.06, 0.6, 5.7], "900 K": [0.0047, 0.047, 0.47, 4.5]}}, "fermi_level_above_the_conduction_band_bottom_eV": {"300 K": [-0.16, -0.1, -0.04, 0.02], "600 K": [-0.4, -0.28, -0.16, -0.04], "900 K": [-0.66, -0.48, -0.3, -0.12]}, "conductivity_mass_in_electron_masses": {"300 K": [3.3, 3.3, 3.3, 3.6], "600 K": [4.6, 4.6, 4.6, 4.8], "900 K": [5.7, 5.7, 5.7, 5.8]}, "seebeck_mass_in_electron_masses": {"300 K": [9.6, 9.6, 9.7, 9.9], "600 K": [9.4, 9.4, 9.4, 9.4], "900 K": [8.7, 8.7, 8.7, 8.6]}, "highest_power_factor_over_relaxation_time_1e10_W_per_m_K2_s": {"300 K": 33, "600 K": 46, "900 K": 50}, "doping_at_that_power_factor_per_cm3": {"300 K": 1e+21, "600 K": 1e+21, "900 K": 1e+21}, "seebeck_coefficient_at_that_power_factor_microvolt_per_K": {"300 K": -204, "600 K": -281, "900 K": -321}, "gap_of_these_bands_eV": 3.05}, "ground_state": {"method": "r²SCAN", "program": "dft", "energy_above_hull_meV_per_atom": 8, "magnetic_order": "none"}, "notes_on_the_results": {"notes": ["The bands have a gap of 3.05 eV, against a gap of 3.05 eV without spin–orbit coupling.", "Within 0.3 eV of their bottom, the conduction bands have minima at the zone-boundary point k = (0, 0, 0.5) (one valley, shared by 2 bands), at a point near k = (0, 0.17, 0.1) (2 valleys, 0.02 eV higher), at a point near k = (0.5, 0.5, 0.24) (2 valleys, 0.16 eV higher), at a point near k = (0.17, 0, 0) (2 valleys, 0.16 eV higher) and further off at other points. Here k is in the reciprocal axes of the conventional cell. Valleys with a barrier of under 15 meV between them count as one.", "The highest power factor is sought among the dopings of 10¹⁷ to 10²¹ per cm³ that give the coefficient the carriers' own sign, and leave the Fermi level within 0.5 eV of the gap. At 300, 600 and 900 K it is still rising at one of those limits.", "The remaining notes are on the crystal's structure and ground state.", "The crystal lies 8 meV per atom above another structure of this formula, a measured one (COD 7206075) in space group I4_1/amd."], "on_the_method": {"known_error": "In our only tests with gaps over 1 eV in r²SCAN, on three oxides and TiCoSb, whose gaps reach 2.2 eV, it fell short of all 14 measured coefficients, typically by a third."}}, "run_times": {"this_property": ["r²SCAN+SOC single point with band energies, 3 runs (12 atoms, 72 k-points): from 12 s (bands at 63 k-points) to 21 s (bands at 246 k-points) on 16 vCPUs (AMD EPYC), summing to 46 s.", "BoltzTraP2, band interpolation and Boltzmann transport (12 atoms, 19 bands, 350 irreducible k-points): 12 s on 4 vCPUs (AMD EPYC).", "BoltzTraP2, band interpolation and search for valleys (12 atoms, 19 bands, 350 irreducible k-points): 4 s on 4 vCPUs (AMD EPYC).", "Together these used 13 vCPU-minutes."]}}